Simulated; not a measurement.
{"formula": "BaPdAgIn", "space_group": "R3m", "property": "electric field gradients and quadrupole couplings", "method": {"name": "r²SCAN", "program": "our DFT code", "known_error": "In our tests on 74 crystals, 83 quadrupole couplings of various elements lay typically 10% from the measured ones, and within 25% four times in five, though small ones can be far off."}, "notes": ["The gradients are for atoms at rest. Vzz is the tensor's principal value of largest size. A coupling is the size of eQVzz/h, for the isotope's tabulated quadrupole moment Q (Stone, IAEA, INDC(NDS)-0833, 2021).", "Spin–orbit coupling is left out, which can move the gradients at and beside In. In our tests it moved some heavy elements' by next to nothing, and Bi's in Bi₂Se₃ by over half.", "The gradient at Pd is what is left of large parts that cancel. In our repeats of gradients over 0.3 × 10²¹ V/m² that passed our other checks, our DFT code's and VASP's sizes differed by over a quarter at 3 of 36 sites of Pd and 12 of 55 of Pt."], "caution": "Some of these results are doubtful; see the notes after them.", "values": {"sites": {"Ba": {"Vzz_1e21_V_per_m2": -10.3, "asymmetry": 0.0, "isotope": "137Ba", "quadrupole_coupling_size_MHz": 58.9, "highest_NQR_line_MHz": 29.5}, "Pd": {"Vzz_1e21_V_per_m2": 9.45, "asymmetry": 0.0, "isotope": "105Pd", "quadrupole_coupling_size_MHz": 151, "highest_NQR_line_MHz": 45.3}, "Ag": {"Vzz_1e21_V_per_m2": 13.3, "asymmetry": 0.0}, "In": {"Vzz_1e21_V_per_m2": 18.7, "asymmetry": 0.0, "Vzz_axis": "along c", "isotope": "115In", "quadrupole_coupling_size_MHz": 349, "highest_NQR_line_MHz": 58.1}}}, "structure": {"cell": {"a": 4.754, "c": 16.795}, "sites": [["Ba", "3a", 0, 0, 0], ["Pd", "3a", 0, 0, 0.1926], ["Ag", "3a", 0, 0, 0.8036], ["In", "3a", 0, 0, 0.5126]], "relaxed_in": "r²SCAN", "starting_structure": "a calculated one from the Alexandria database"}, "ground_state": {"method": "r²SCAN", "program": "our DFT code", "energy_above_hull_meV_per_atom": 40, "magnetic_order": "none"}, "notes_on_the_results": {"notes": ["By Löwdin's projections, In's p orbital along the axis of Vzz holds 0.69 electrons, and the two across it 0.85 each on average. These counts move charge from anions to cations, so they compare only between sites with like neighbours, and to about 0.03 electron. In our tests an imbalance of under 0.2 electron followed the gradient poorly.", "At Ba, Pd and Ag, a coarser mesh of k-points may change the gradient by up to a quarter, or by 0.04 × 10²¹ V/m² where it is small."]}, "run_times": {"this_property": ["Our DFT code, r²SCAN single point with electric field gradients, 2 runs (4 atoms): 17 s (4,500 k-points) and 31 s (11,664 k-points) on 16 vCPUs (AMD EPYC).", "Our DFT code, r²SCAN single point (4 atoms, 1,960 k-points): 38 s on 4 vCPUs (AMD EPYC).", "Together these used 15 vCPU-minutes."]}}